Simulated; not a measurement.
{"formula": "BaIn2ZrCl8", "space_group": "P2/m", "property": "relaxed structure and formation energy", "method": {"name": "r²SCAN+rVV10", "program": "dft", "known_error": "On layered crystals in our tests, it missed measured formation enthalpies by 0.08 eV per atom and volumes by 1.9% on average. Its competing phases and elements may have used any of our builds. Put on one zero, their energies agreed within 0.13 meV per atom in nine of ten, but about one magnetic run in fifty ended in another state."}, "notes": ["The hull is built from a list of measured and predicted phases of these elements, in the same method. Most of those were relaxed by a learned potential and then loosely by DFT, which in a few left the potential's cell as it was.", "In our tests the cohesive energies of 22 transition metals missed by 0.4 eV per atom on average, and a compound carries its elements' errors in proportion.", "A label such as Cl1 counts that element's sites, in the structure's order.", "Our list of phases has no other structure of this formula, so none was compared.", "The gap of a halide in r²SCAN+rVV10 is typically 25 to 35% too narrow, by our tests."], "caution": "Some of these results are doubtful; see the notes after them.", "values": {"formation_energy_eV_per_atom": -1.939, "energy_above_hull_meV_per_atom": 92, "cohesive_energy_eV_per_atom": 3.94, "band_gap_eV": 2.04, "gap_is_direct": false, "least_direct_gap_eV": 2.21, "density_g_per_cm3": 3.31, "volume_Å3_per_atom": 30.97, "magnetic_order": "none", "dimensions_of_bonding": 2, "is_polar": false, "nearest_neighbours_Å": {"Zr–Cl": 2.42, "In–Cl": 2.95, "Ba–Cl": 3.06}, "neighbours": {"Ba": "8 Cl (2 at 3.06, 4 at 3.16 and 2 at 3.77 Å)", "In": "6 Cl (2 at 2.95, 2 at 3.16 and 2 at 3.43 Å) [2 more Cl at 3.73 Å]", "Zr": "6 Cl (2 at 2.42 and 4 at 2.51 Å) [ZrCl₆ octahedron, angles 86 to 94°]", "Cl1": "2 In at 2.95 Å and 2 Ba at 3.06 and 3.77 Å", "Cl2": "1 Zr at 2.42 Å and 2 In at 3.16 Å", "Cl3": "1 Zr at 2.51 Å, 1 Ba at 3.16 Å and 1 In at 3.43 Å"}, "lowest_mixture_of_other_formulas": [{"formula": "In2ZrCl6", "space_group": "P4/mnc", "share_of_atoms": 0.75, "formation_energy_eV_per_atom": -1.697, "structure_is_by_analogy": true}, {"formula": "BaCl2", "space_group": "Pnma", "share_of_atoms": 0.25, "formation_energy_eV_per_atom": -3.03, "structure_is_from": "the Materials Project"}], "energy_above_that_mixture_meV_per_atom": 92}, "structure": {"cell": {"a": 5.812, "b": 8.877, "c": 7.47, "beta": 105.37}, "sites": [["Ba", "1a", 0, 0, 0], ["In", "2l", 0.5, 0.2535, 0.5], ["Zr", "1b", 0, 0.5, 0], ["Cl", "2m", 0.5128, 0, 0.2468], ["Cl", "2n", 0.4116, 0.5, 0.1839], ["Cl", "4o", 0.0657, 0.2962, 0.7854]], "relaxed_in": "r²SCAN+rVV10", "before_relaxation": {"source": "a calculated one from the Alexandria database", "space_group": "P2/m", "cell": {"a": 6.83, "b": 8.795, "c": 7.293, "beta": 92.77}, "sites": [["Ba", "1a", 0, 0, 0], ["In", "2l", 0.5, 0.2563, 0.5], ["Zr", "1b", 0, 0.5, 0], ["Cl", "2m", 0.3568, 0, 0.2714], ["Cl", "2n", 0.313, 0.5, 0.1775], ["Cl", "4o", 0.1253, 0.295, 0.7927]]}}, "notes_on_the_results": {"notes": ["DFT reaches this structure both by itself and after a learned potential has taken the relaxation's first steps. No distortion of lower symmetry was looked for, except any that an order of spins or orbitals brings, so the crystal may be unstable against one.", "The crystal's relaxation moved far from the starting structure.", "Through its 8 Cl, Ba shares edges with 2 Ba, 4 In and 2 Zr, and corners with 4 In. Through its 6 Cl, In shares edges with 2 Ba, 2 In and 2 Zr, and corners with 2 Ba. Through its 6 Cl, Zr shares edges with 2 Ba and 4 In.", "The strongest bonds, judged by their lengths, form layers, and the shortest contact between those is Cl–Cl at 3.18 Å.", "The formation energy is relative to bcc Ba, fcc In, ω-Zr (lower in r²SCAN+rVV10 than its usual form) and Cl₂ molecules.", "No moments survive from a start with parallel spins.", "The band gap is indirect, from the zone-boundary point k = (0, 0.5, 0.5) to the zone-boundary point k = (0.5, 0, 0). The least direct gap lies at a point near k = (0.14, 0, −0.19). Here k is in the reciprocal axes of the conventional cell."]}, "run_times": {"relaxation_and_ground_state": ["The learned potential PET-MAD, first guess at the structure, which DFT may not use (12 atoms): 20 s on 4 vCPUs (AMD EPYC).", "r²SCAN+rVV10 single point, 2 runs (12 atoms, 24 k-points, spin-polarised): 22 to 25 s each on 4 vCPUs (Intel Xeon).", "r²SCAN+rVV10 relaxation, 5 runs (12 atoms): from 7 s (20 k-points, 5 steps) to 20 s (24 k-points, 11 steps) on 16 vCPUs (Intel Xeon), summing to 70 s.", "r²SCAN+rVV10 single point with band energies, 2 runs (12 atoms, 24 k-points): 15 s (bands at 78 k-points) and 15 s (bands at 29 k-points) on 16 vCPUs (Intel Xeon).", "Together these used 31 vCPU-minutes."]}}